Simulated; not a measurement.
{"film": "amorphous TeO₂", "guest": "Pt", "method": "Plane-wave PAW DFT in our DFT code, at Γ, in fixed periodic cells with one added atom of the guest. Many starts were proposed by a learned potential, and r²SCAN found every structure here, with a cutoff of 330 eV, coarse grids and a held total spin. Energies are single points at those structures, with a free spin and the program's search for lower electronic states, in r²SCAN, r²SCAN+rVV10 and PBEsol at 570 eV, and in HSE06 and DD-PBE0 at 510 eV. (The cutoffs are smooth, and the program's warnings quote their upper ends, 10% higher.) Another method may prefer another site, spin or path than r²SCAN's. DD-PBE0 is PBE0 with 1/ε∞ of exact exchange, here 0.22. A full shell with a wide gap was tested for a magnetic state only in r²SCAN. There is no spin–orbit coupling, and no thermal or zero-point term. A cell's highest filled and lowest empty Kohn–Sham levels are given where they lie at the guest, shifted for its images, which can put them outside the gap.", "cells": "The film is modelled by 6 periodic cells, with no surface, which were chosen from 8 for a low energy and a wide gap. First the learned potential PET-MAD-S 1.6 quenched them from the melt at a median rate of about 50 K/ps, with springs to keep hot anions from pairing. r²SCAN, in an earlier build of our DFT code, then aged each by keeping whichever of over 100 local disturbances lowered it, and r²SCAN+rVV10 relaxed it to zero stress. This record uses 2 of them.", "check_against_measurements": "We found no measured energy of solution or charge level to check these against. Ten ions' bonds in silica, two silicate glasses and As₂Se₃ were a mean of 3.7% from those in X-ray absorption, and mostly too long, which missed our mark of 3%. The measured ions have compensating charges nearby, which these lack, and six are in a glass of another composition.", "known_errors": "Cells scatter by a median 0.14 eV, and in 10 trials another seed's first search moved the stablest energy by a mean of 0.15 eV (each about 6% of a typical one), and at worst by 0.65 eV. In cells four times as large, 9 energies at charge +1 moved by a mean of 0.02 eV (about 1%), 16 at +2 by 0.10 eV (2%), and 10 at higher charges by 0.25 eV (5%), and at worst by 0.53 eV. About a tenth of charged sites have a potential that is centred away from the guest, and can be further off. VASP's r²SCAN, at the same structures, differed from 21 energies of solution by a mean of 0.04 eV (1.5%). A search twice as hard found a site over 0.1 eV lower for 16 of 81 charges, and ended that much higher for 3. Real films have rarer and deeper sites, and other defects, than a few small cells do, and their density may differ.", "film_alone": {"atoms_in_a_cell": {"O": 68, "Te": 34}, "density_g_per_cm3": 5.61, "r²SCAN_permittivity_at_Γ_as_a_median_of_three_cells": {"static": 24.56, "optical": 4.49}, "gap_at_Γ_eV": {"r²SCAN": 3.12, "r²SCAN+rVV10": 3.09, "PBEsol": 2.74, "HSE06": 3.91, "DD-PBE0": 4.42}}, "definitions": "An energy of solution is that of moving one atom from its own crystal (fcc Pt, relaxed in each semilocal method on a dense mesh), or from the vacuum, to the lowest site found in a cell. Any electrons go to or from the middle of that method's gap. A real contact sets another Fermi level, and each eV higher adds the charge × 1 eV, so a negative energy needn't mean that the metal dissolves. A charge is the whole cell's, and needn't be the guest's oxidation state. Its images are corrected by Kumagai and Oba's scheme. Charges from −1 to +4 were tried. A learned potential relaxed over 100 starts in a cell, in its voids and its bonds, and at each charge r²SCAN relaxed the lowest few and some others. In cell 1 r²SCAN also started from low sites found there for Ru and Mo. In cell 2 r²SCAN also started from low sites found there for Ni and W. The guest replaces no atom, so a slow reaction with the film could end lower. A charge has values only if r²SCAN leaves no loose electron, hole or spin in the film in at least half of the cells, though the film's own bonds may take up or give a pair of electrons. A level under 0 or over the gap lies in a band. Two of the film's atoms count as bonded up to 0.33 Å over their covalent radii's sum, unless both are Si, Ge, B or P and they share two or more N, O or C neighbours. A bond is listed as broken or made only if their distance also changes by over 0.5 Å, and a metal's contacts with metals, Si or Ge aren't listed.", "stablest_charge_at_mid-gap": {"r²SCAN": "0", "r²SCAN+rVV10": "0", "PBEsol": "0", "HSE06": "0", "DD-PBE0": "0"}, "its_mean_energy_of_solution_eV": {"from_its_crystal": {"r²SCAN": 1.22, "r²SCAN+rVV10": 1.15, "PBEsol": 1.01}, "from_the_free_atom": {"r²SCAN": -4.45, "r²SCAN+rVV10": -4.96, "PBEsol": -5.4, "HSE06": -3.71, "DD-PBE0": -3.77}}, "references'_moments_μB": {"the_free_atom": 2.0}, "mean_charge_levels_over_the_valence_edge_eV": {"r²SCAN": {"+4/+2": 0.97, "+2/0": 1.34, "0/−1": 2.28}, "r²SCAN+rVV10": {"+4/+2": 0.97, "+2/0": 1.35, "0/−1": 2.26}, "PBEsol": {"+4/+2": 0.92, "+2/0": 1.12, "0/−1": 2.18}, "HSE06": {"+4/+2": 1.47, "+2/0": 1.83, "0/−1": 2.89}, "DD-PBE0": {"+4/+2": 1.71, "+2/0": 2.07, "0/−1": 3.13}}, "methods_agree_on": {"the_stablest_charge": true, "the_sign_from_its_crystal": true, "the_sign_from_the_free_atom": true}, "by_charge": {"−1": {"mean_from_its_crystal_eV": {"r²SCAN": 1.93, "r²SCAN+rVV10": 1.86, "PBEsol": 1.82}, "mean_from_the_free_atom_eV": {"r²SCAN": -3.73, "r²SCAN+rVV10": -4.25, "PBEsol": -4.59, "HSE06": -2.77, "DD-PBE0": -2.85}, "r²SCAN_lowest_sites": {"cell 1": {"from_its_crystal_eV": 1.96, "charge_correction_in_that_eV": 0.1, "film's_bonds_changed": {"broken": {"Te–O": 7}, "made": {"Te–O": 5}}, "neighbours_Å": "O 2.00, O 2.04, O 2.13, Te 2.49", "guest's_Bader_charge_e": 0.41, "cell's_moment_μB": 1.0, "guest's_Hirshfeld_moment_μB": 0.08, "highest_filled_level": {"over_the_film's_valence_edge_eV": 1.09, "share_on_the_guest": 0.13}, "lowest_empty_level": {"over_the_film's_valence_edge_eV": 2.27, "share_on_the_guest": 0.09}, "atoms_within_3.6_Å_of_the_guest_xyz": "O 1.88 0.68 0.14; O -1.95 -0.49 -0.36; O 0.56 0.33 -2.03; Te -0.58 -0.47 2.38; Te -2.86 1.11 -0.02; Te 2.44 -0.03 -1.88; Te 1.51 2.37 1.29; O -2.18 0.67 2.30; Te -0.64 -1.76 -2.70; O -0.79 -3.32 -0.88; O 1.76 -1.82 2.51; O 1.14 -2.28 -2.51"}, "cell 2": {"charge_correction_in_that_eV": 0.02, "film's_bonds_changed": {"broken": {"Te–O": 4}, "made": {"Te–O": 5}}, "neighbours_Å": "O 1.99, O 2.06, O 2.09, Te 2.48", "guest's_Bader_charge_e": 0.53, "cell's_moment_μB": 1.0, "atoms_within_3.6_Å_of_the_guest_xyz": "O -1.17 0.85 1.37; O 1.71 -0.59 -0.98; O 1.51 1.07 0.96; Te -1.82 -1.24 -1.15; O 1.45 -1.02 2.60; O 0.51 -3.02 -1.05; Te 1.23 1.04 2.84; O -3.21 -0.89 0.26; Te 3.33 0.39 -0.29; O 0.27 1.02 -3.30; O -2.71 0.19 -2.17; Te -3.01 0.76 1.73; O 0.25 -1.70 -3.15"}}}, "0": {"mean_from_its_crystal_eV": {"r²SCAN": 1.22, "r²SCAN+rVV10": 1.15, "PBEsol": 1.01}, "mean_from_the_free_atom_eV": {"r²SCAN": -4.45, "r²SCAN+rVV10": -4.96, "PBEsol": -5.4, "HSE06": -3.71, "DD-PBE0": -3.77}, "r²SCAN_lowest_sites": {"cell 1": {"from_its_crystal_eV": 1.39, "film's_bonds_changed": {"broken": {"Te–O": 6}, "made": {"Te–O": 5}}, "neighbours_Å": "O 2.00, O 2.05, O 2.14, Te 2.49", "guest's_Bader_charge_e": 0.38, "cell's_moment_μB": 0, "atoms_within_3.6_Å_of_the_guest_xyz": "O 1.88 0.68 0.08; O -1.98 -0.45 -0.28; O 0.50 0.36 -2.05; Te -0.46 -0.49 2.40; Te 1.46 2.42 1.16; Te 2.37 -0.04 -1.96; Te -2.84 1.20 -0.06; O -1.76 0.91 2.56; Te -0.71 -1.74 -2.70; O 1.12 0.43 3.26; O 1.75 -1.94 2.33; O 1.09 -2.25 -2.50; O -0.85 -3.32 -0.92"}, "cell 2": {"from_its_crystal_eV": 1.04, "film's_bonds_changed": {"broken": {"Te–O": 4}, "made": {"Te–O": 5}}, "neighbours_Å": "O 1.99, O 2.06, O 2.09, Te 2.48", "guest's_Bader_charge_e": 0.54, "cell's_moment_μB": 0, "highest_filled_level": {"over_the_film's_valence_edge_eV": 0.39, "share_on_the_guest": 0.6}, "atoms_within_3.6_Å_of_the_guest_xyz": "O -1.18 0.88 1.33; O 1.72 -0.63 -0.94; O 1.52 1.10 0.93; Te -1.82 -1.25 -1.14; O 1.44 -0.95 2.59; Te 1.24 1.11 2.82; O 0.55 -3.08 -1.07; O -3.23 -0.86 0.22; Te 3.33 0.40 -0.31; O 0.18 1.01 -3.31; O -2.73 0.18 -2.19; Te -3.02 0.80 1.69"}}}, "+1": {"mean_from_its_crystal_eV": {"r²SCAN": 1.92, "r²SCAN+rVV10": 1.85, "PBEsol": 1.91}, "mean_from_the_free_atom_eV": {"r²SCAN": -3.75, "r²SCAN+rVV10": -4.26, "PBEsol": -4.5, "HSE06": -3.07, "DD-PBE0": -3.1}, "r²SCAN_lowest_sites": {"cell 1": {"from_its_crystal_eV": 1.92, "charge_correction_in_that_eV": 0.02, "film's_bonds_changed": "none", "neighbours_Å": "O 2.03, O 2.09, O 2.13, Te 2.53, Te 2.97, Te 3.33", "guest's_Bader_charge_e": 0.48, "cell's_moment_μB": 1.0, "guest's_Hirshfeld_moment_μB": 0.36, "highest_filled_level": {"over_the_film's_valence_edge_eV": 0.74, "share_on_the_guest": 0.29}, "lowest_empty_level": {"over_the_film's_valence_edge_eV": 1.62, "share_on_the_guest": 0.33}}, "cell 2": {"from_its_crystal_eV": 1.92, "charge_correction_in_that_eV": 0.04, "film's_bonds_changed": {"broken": {"Te–O": 4}, "made": {"Te–O": 5}}, "neighbours_Å": "O 1.99, O 2.05, O 2.07, Te 2.47", "guest's_Bader_charge_e": 0.57, "cell's_moment_μB": 1.0, "guest's_Hirshfeld_moment_μB": 0.02, "atoms_within_3.6_Å_of_the_guest_xyz": "O -1.20 0.93 1.30; O 1.70 -0.67 -0.94; O 1.50 1.11 0.91; Te -1.84 -1.15 -1.18; O 1.44 -0.96 2.55; Te 1.24 1.10 2.80; O -3.26 -0.73 0.14; Te 3.30 0.40 -0.37; O 0.49 -3.14 -1.18; O -2.61 0.48 -2.17; O 0.15 1.04 -3.33; Te -3.04 0.86 1.63"}}}, "+2": {"mean_from_its_crystal_eV": {"r²SCAN": 1.65, "r²SCAN+rVV10": 1.55, "PBEsol": 1.52}, "mean_from_the_free_atom_eV": {"r²SCAN": -4.02, "r²SCAN+rVV10": -4.56, "PBEsol": -4.89, "HSE06": -3.47, "DD-PBE0": -3.49}, "r²SCAN_lowest_sites": {"cell 1": {"from_its_crystal_eV": 1.5, "charge_correction_in_that_eV": 0.06, "film's_bonds_changed": {"broken": {"Te–O": 27}, "made": {"Te–O": 22}}, "neighbours_Å": "O 2.02, O 2.02, O 2.04, O 2.08, O 2.36, Te 2.51", "guest's_Bader_charge_e": 1.07, "cell's_moment_μB": 0, "highest_filled_level": {"over_the_film's_valence_edge_eV": 0.16, "share_on_the_guest": 0.36}, "atoms_within_3.6_Å_of_the_guest_xyz": "O 0.82 -0.16 1.84; O 1.39 -1.39 -0.49; O -1.38 1.36 0.63; O -0.88 -0.08 -1.88; O 1.54 1.78 0.17; Te -1.60 -1.71 -0.89; O -2.00 -0.93 1.95; O -0.65 -3.01 0.31; Te 3.20 0.85 0.39; Te -2.72 0.78 1.92; Te 1.29 -3.21 0.28; Te -0.01 -0.50 3.53"}, "cell 2": {"from_its_crystal_eV": 1.8, "charge_correction_in_that_eV": 0.22, "film's_bonds_changed": "none", "neighbours_Å": "O 1.99, O 2.00, O 2.02, Te 2.45", "guest's_Bader_charge_e": 0.69, "cell's_moment_μB": 0, "lowest_empty_level": {"over_the_film's_valence_edge_eV": 2.31, "share_on_the_guest": 0.34}, "atoms_within_3.6_Å_of_the_guest_xyz": "O 1.38 1.19 0.81; O -1.16 0.92 1.35; O 1.63 -0.67 -0.98; Te -1.92 -1.17 -0.98; O 1.41 -0.85 2.47; Te 1.10 1.18 2.72; O -3.23 0.06 -0.29; Te 3.19 0.47 -0.55; O 0.33 -3.13 -1.27; Te -3.04 1.06 1.47"}}}, "+3": {"mean_from_its_crystal_eV": {"r²SCAN": 2.83, "r²SCAN+rVV10": 2.74, "PBEsol": 2.68}, "mean_from_the_free_atom_eV": {"r²SCAN": -2.84, "r²SCAN+rVV10": -3.37, "PBEsol": -3.73, "HSE06": -2.4, "DD-PBE0": -2.4}, "r²SCAN_lowest_sites": {"cell 1": {"from_its_crystal_eV": 2.6, "charge_correction_in_that_eV": 0.31, "film's_bonds_changed": {"broken": {"Te–O": 27}, "made": {"Te–O": 25}}, "neighbours_Å": "O 1.99, O 2.01, O 2.03, O 2.09, O 2.21, O 2.60", "guest's_Bader_charge_e": 1.32, "cell's_moment_μB": 1.0, "guest's_Hirshfeld_moment_μB": 0.55, "highest_filled_level": {"over_the_film's_valence_edge_eV": 0.29, "share_on_the_guest": 0.39}, "lowest_empty_level": {"over_the_film's_valence_edge_eV": 1.51, "share_on_the_guest": 0.45}, "atoms_within_3.6_Å_of_the_guest_xyz": "O 0.86 0.14 1.79; O 1.46 -1.33 -0.37; O -1.37 1.44 0.41; O -0.64 -0.37 -1.95; O 1.46 1.62 -0.34; O -1.92 -0.85 1.53; Te -1.75 -1.80 -1.31; O -0.67 -2.88 -0.09; Te 3.13 0.80 0.02; Te -2.75 0.81 1.63; Te 0.03 -0.39 3.43; Te 1.28 -3.24 -0.04"}, "cell 2": {"from_its_crystal_eV": 3.06, "charge_correction_in_that_eV": 0.34, "film's_bonds_changed": {"broken": {"Te–O": 2}}, "neighbours_Å": "O 2.00, O 2.01, O 2.02, Te 2.46", "guest's_Bader_charge_e": 0.7, "cell's_moment_μB": 1.0, "atoms_within_3.6_Å_of_the_guest_xyz": "O 1.37 1.21 0.80; O -1.18 0.94 1.33; O 1.62 -0.71 -0.98; Te -1.92 -1.25 -0.90; O 1.37 -0.87 2.42; Te 1.10 1.20 2.71; O -3.24 0.00 -0.24; Te 3.22 0.42 -0.61; O 0.25 -3.18 -1.29; Te -3.05 1.09 1.48"}}}, "+4": {"mean_from_its_crystal_eV": {"r²SCAN": 2.82, "r²SCAN+rVV10": 2.71, "PBEsol": 2.42}, "mean_from_the_free_atom_eV": {"r²SCAN": -2.84, "r²SCAN+rVV10": -3.4, "PBEsol": -3.99, "HSE06": -2.5, "DD-PBE0": -2.48}, "r²SCAN_lowest_sites": {"cell 1": {"from_its_crystal_eV": 2.67, "charge_correction_in_that_eV": 0.68, "film's_bonds_changed": {"broken": {"Te–O": 27}, "made": {"Te–O": 26}}, "neighbours_Å": "O 1.97, O 1.99, O 1.99, O 2.02, O 2.04, O 2.07", "guest's_Bader_charge_e": 1.66, "cell's_moment_μB": 0, "highest_filled_level": {"over_the_film's_valence_edge_eV": -0.2, "share_on_the_guest": 0.31}, "lowest_empty_level": {"over_the_film's_valence_edge_eV": 2.22, "share_on_the_guest": 0.29}, "atoms_within_3.6_Å_of_the_guest_xyz": "O 0.98 0.15 1.71; O 1.42 1.19 -0.73; O -1.22 1.55 0.32; O 1.41 -1.40 -0.35; O -0.82 -0.38 -1.82; O -1.65 -0.84 0.94; Te -2.68 0.76 1.37; O -0.62 -3.03 -0.37; Te -1.69 -2.06 -1.65; Te 3.15 0.51 -0.32; Te 0.13 -0.53 3.31; Te 1.50 2.61 1.86; O -1.11 0.97 3.23"}, "cell 2": {"from_its_crystal_eV": 2.97, "charge_correction_in_that_eV": 0.73, "film's_bonds_changed": {"broken": {"Te–O": 4}, "made": {"Te–O": 1}}, "neighbours_Å": "O 1.97, O 1.98, O 2.00, O 2.02, O 2.03, O 2.08", "guest's_Bader_charge_e": 1.62, "cell's_moment_μB": 0, "lowest_empty_level": {"over_the_film's_valence_edge_eV": 2.32, "share_on_the_guest": 0.27}, "atoms_within_3.6_Å_of_the_guest_xyz": "O -1.89 0.06 0.56; O 0.62 -0.06 1.88; O -0.01 1.99 0.23; O 0.14 -2.01 0.06; O -0.97 0.32 -1.75; O 1.96 0.10 -0.67; Te -2.60 1.29 -0.79; Te 1.96 1.77 -1.56; Te -0.76 2.32 2.01; Te 2.05 -1.29 2.07; Te -0.77 -2.90 -1.35"}}}}, "doubts": ["Some of these results are doubtful; see the notes after them."], "notes_on_the_results": {"doubts": ["At charge −1 in cell 2, in r²SCAN, r²SCAN+rVV10 and PBEsol, an electron lies in the film, away from the guest.", "At charge −1 in cell 2, in HSE06 and DD-PBE0, much of the spin lies in the film, away from the guest.", "At charge +1 in cell 2, in r²SCAN, r²SCAN+rVV10 and PBEsol, a hole lies in the film, or in a new bond between its anions.", "At charge +1 in cell 2, in HSE06 and DD-PBE0, much of the spin lies in the film, away from the guest.", "At charge +3 in cell 2, in r²SCAN, r²SCAN+rVV10, PBEsol and HSE06, a hole lies in the film, or in a new bond between its anions.", "At charge +3 in cell 2, in DD-PBE0, much of the spin lies in the film, away from the guest.", "At charge +3 in cell 2, the program questions the state or energy in r²SCAN, r²SCAN+rVV10 and PBEsol (unconfirmed_state)."]}, "run_times": ["the guest's starting places, by geometry alone, 2 runs: 4 s each on 4 vCPUs (AMD EPYC 9755).", "relaxations with a learned potential, and not DFT, 24 runs (103 atoms): 3 to 13 s each on one shared H100.", "relaxations at each charge, in r²SCAN at the searches' cutoff, in our DFT code, 2 runs (103 atoms): 203 to 235 s each on one H100.", "relaxations at each charge, in r²SCAN at the searches' cutoff, in our DFT code, 13 runs (103 atoms): 516 to 2,642 s each on 4 vCPUs (AMD EPYC 9755).", "relaxations of the film with the guest taken out, in r²SCAN at the searches' cutoff, in our DFT code, 5 runs (102 atoms): 401 to 1,292 s each on 4 vCPUs (AMD EPYC 9755).", "single points in r²SCAN, with the search for lower states, in our DFT code, 5 runs (102 atoms): 85 to 284 s each on 8 vCPUs (AMD EPYC 9755, AMD EPYC 9845).", "single points in r²SCAN, then r²SCAN+rVV10, then PBEsol, with the search for lower states, in our DFT code, 14 runs (102 to 103 atoms): 82 to 826 s each on 8 vCPUs (AMD EPYC, AMD EPYC 9755).", "single points in HSE06, then DD-PBE0, with the search for lower states, in our DFT code, 2 runs (102 atoms): 13 to 18 s each on one H200.", "single points in HSE06, then DD-PBE0, with the search for lower states, in our DFT code, 12 runs (103 atoms): 27 to 57 s each on one H100.", "the free atom in r²SCAN, in our DFT code (1 atoms): 597 s on 8 vCPUs (Intel Xeon).", "the free atom in r²SCAN+rVV10, in our DFT code (1 atoms): 1,055 s on 8 vCPUs (Intel Xeon).", "the free atom in PBEsol, in our DFT code (1 atoms): 42 s on 8 vCPUs (AMD EPYC).", "the free atom in HSE06, in our DFT code (1 atoms): 280 s on 8 vCPUs (Intel Xeon).", "the free atom in DD-PBE0, in our DFT code (1 atoms): 115 s on 8 vCPUs (AMD EPYC 9755).", "the guest's own crystal, relaxed in r²SCAN, in our DFT code (1 atoms): 18 s on 8 vCPUs (Intel Xeon).", "the guest's own crystal, relaxed in r²SCAN+rVV10, in our DFT code (1 atoms): 19 s on 8 vCPUs (Intel Xeon).", "the guest's own crystal, relaxed in PBEsol, in our DFT code (1 atoms): 13 s on 8 vCPUs (Intel Xeon)."]}